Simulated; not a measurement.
{"formula": "Ti5NbZn2", "space_group": "I4/mmm", "property": "orbital make-up of the electronic states", "method": {"name": "r²SCAN, with Löwdin's projections of the states", "program": "our DFT code", "known_error": "In our tests on 61 crystals, our DFT code and VASP agreed within 0.05 eV on a centre and 1 point on a share nine times in ten, but another choice of orbitals often changes a share by 10 to 60% of itself, and typically moves a centre by 0.1 eV, or by 0.3 for an early metal's d and 0.7 for a metal's p."}, "notes": ["Our DFT code projects the states on free atoms' orbitals, made orthogonal by Löwdin's method, and our own script averages over energy, so counts and shares are approximate.", "A shell's centre is the mean energy of the middle 80% of its filled states, over all its element's atoms, and its marks are the means around their 10% and 90% points. Its count includes its share of the bonds, so a formally empty shell has one too.", "In our tests against measurement (in arXiv:1505.05245 and arXiv:2007.11150), r²SCAN put the d states of Zn and Cd 1.6 to 3.2 eV too high.", "Energies are from the Fermi level, and states are counted down to −17 eV. A shell may have gaps between its marks, so its centre is a mean and needn't be a level. Weight in a distant band can pull a mark far out, and the centre too.", "Densities of states are of both spins, and are converged to about 5%, except beside narrow peaks and in dips. Those at the Fermi level are averaged over about 0.1 eV, so beside a steep edge they take in its tail.", "The rest of the states lies in shells that aren't named, such as most elements' outer s, or in no orbital, as between the atoms. Most metals' empty p shells aren't projected on, so their neighbours' counts and shares take in part of that weight.", "The remaining notes are on the crystal's structure and ground state.", "r²SCAN can give a metal moments that are too large, or that the real one lacks, and can choose the wrong order."], "structure": {"cell": {"a": 4.593, "c": 12.506}, "sites": [["Ti", "2a", 0, 0, 0], ["Ti", "8g", 0, 0.5, 0.1268], ["Nb", "2b", 0, 0, 0.5], ["Zn", "4e", 0, 0, 0.2489]], "relaxed_in": "r²SCAN", "starting_structure": "a calculated one from the Alexandria database"}, "values": {"filled_shells": {"Ti 3d": {"electrons_per_atom": 3.0, "centre_eV": -1.2, "lower_mark_eV": -3.1, "upper_mark_eV": -0.2}, "Nb 4d": {"electrons_per_atom": 4.7, "centre_eV": -1.42, "lower_mark_eV": -2.8, "upper_mark_eV": -0.4}, "Zn 3d": {"electrons_per_atom": 9.9, "centre_eV": -7.13, "lower_mark_eV": -7.3, "upper_mark_eV": -7.0}}, "states_at_the_fermi_level_per_eV_per_atom": 1.09, "mean_states_per_eV_per_atom_in_ranges_from_the_fermi_level": {"−1.5 to 0 eV": 1.2, "−0.3 to 0 eV": 1.21, "0 to 0.3 eV": 1.08, "0 to 1.5 eV": 0.98}, "shares_at_the_fermi_level_percent": {"Ti 3d": 70, "Nb 4d": 10, "Zn 3d": 1, "the rest": 20}, "states_at_the_fermi_level_per_eV_per_atom_of_its_element": {"Ti 3d": 1.22, "Nb 4d": 0.86, "Zn 3d": 0.024}}, "ground_state": {"method": "r²SCAN", "program": "our DFT code", "energy_above_hull_meV_per_atom": 51, "magnetic_order": "ferromagnetic"}, "notes_on_the_results": {"notes": ["Within 1.5 eV of the Fermi level the density of states, per eV and atom and averaged over about 0.1 eV, is highest (1.47) at −0.60 eV. Within 1.5 eV of the Fermi level it is lowest (0.74) at +1.05 eV."]}, "run_times": {"this_property": ["Our DFT code, r²SCAN single point with density of states (8 atoms, 8×8×8 k-mesh, 15×15×15 k-mesh for the density of states, spin-polarised): 39 s on 16 vCPUs (AMD EPYC)."]}}